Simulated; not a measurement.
{"formula": "ZrNiGa5", "space_group": "P4/mmm", "property": "plasma frequency and Fermi velocity", "method": {"name": "r²SCAN", "program": "The DFT code and BoltzTraP2 26.3.1", "known_error": "In our tests on 28 metals, its plasma frequencies missed the measured ones by 13% in the median and were mostly too high, most of all in the magnets Fe and FeSn, at 1.7 and 2.6 times the measured."}, "notes": ["BoltzTraP2 interpolated the bands from 432 irreducible k-points. The sums over the Fermi surface are at 300 K, without spin–orbit coupling. The plasma frequency is Drude's, unscreened. All electrons are taken to have one mean free path λ, which isn't calculated. Correlations that make electrons heavier are left out."], "structure": {"cell": {"a": 4.131, "c": 6.594}, "sites": [["Zr", "1a", 0, 0, 0], ["Ni", "1b", 0, 0, 0.5], ["Ga", "1c", 0.5, 0.5, 0], ["Ga", "4i", 0, 0.5, 0.3033]], "relaxed_in": "r²SCAN", "starting_structure": "a calculated one from the Alexandria database"}, "values": {"plasma_frequency_eV": 5.56, "rms_fermi_velocity_1e5_m_per_s": 7.35, "resistivity_times_mean_free_path_1e-16_ohm_m2": 12.8, "lowest_plasma_frequency_eV": 4.1, "highest_plasma_frequency_eV": 6.16, "resistivity_times_mean_free_path_along_best_axis_1e-16_ohm_m2": 10.9, "resistivity_times_mean_free_path_along_worst_axis_1e-16_ohm_m2": 19.5}, "ground_state": {"method": "r²SCAN", "program": "dft", "energy_above_hull_meV_per_atom": 38, "magnetic_order": "none"}, "notes_on_the_results": {"notes": ["The plasma frequency is 6.16 eV in the ab plane and 4.10 along c, with a root mean square of 5.56. On their own k-mesh, these sums have 0.35 states per eV and atom at the Fermi level.", "The resistivity times λ is 10.9 × 10⁻¹⁶ Ω m² in the ab plane and 19.5 along c, with a harmonic mean of 12.8."]}, "run_times": {"this_property": ["r²SCAN single point with band energies, 2 runs (7 atoms, 384 k-points): 10 s (bands at 75 k-points) and 13 s (bands at 168 k-points) on 4 vCPUs (AMD EPYC).", "r²SCAN single point with band energies, 3 runs (7 atoms, 384 k-points): from 6 s (bands at 432 k-points) to 7 s (bands at 320 k-points) on 16 vCPUs (AMD EPYC), summing to 20 s.", "BoltzTraP2, band interpolation and Boltzmann transport, 3 runs (7 atoms, 4 bands): from 9 s (75 irreducible k-points) to 10 s (168 irreducible k-points) on 4 vCPUs (Intel Xeon), summing to 28 s.", "Together these used 8.7 vCPU-minutes."]}}